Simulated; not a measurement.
{"film": "amorphous In₂O₃", "gas": "H₂", "bond": "In–O", "reaction": "In–O + H₂ → In–H + H–O", "method": "Plane-wave PAW DFT in VASP 6.6.1, at Γ, in fixed periodic cells with one molecule and no spin. The learned potential PET-MAD, with D3(BJ), proposed paths from each bond's roomiest sides, chose the bonds that DFT repeats, and chose the optimiser's steps. r²SCAN+rVV10 converged every minimum and saddle on its own forces at 400 eV, and relaxed down both sides of each saddle. Vibrations, and the energies that an outcome or a doubt quotes, are also at those settings. The other energies are single points at those structures, at 600 eV and with harder PAW datasets for most non-metals, in r²SCAN+rVV10, r²SCAN, rev-vdW-DF2 and PBE0-D3(BJ), of which the last three may prefer other structures. The top and the products were also tried as a triplet and with opposed spins, in r²SCAN+rVV10.", "cells": "The film is modelled by 6 periodic cells, with no surface, which were chosen from 8 for a low energy and a wide gap. First the learned potential PET-MAD-S 1.6 quenched them from the melt at a median of about 60 K/ps, with springs to keep hot anions from pairing. r²SCAN, in an earlier build of our DFT code, then aged each by keeping whichever of over 100 local disturbances lowered it, and r²SCAN+rVV10 relaxed it to zero stress. This record uses 3 of them, with their atoms relaxed again in VASP.", "atoms_in_a_cell": {"In": 42, "O": 63}, "check_against_measurements": "These reactions missed our check against the literature, which is thin, and covers only H₂O and H₂ at Si–O, Ge–O, Si–Si and Si–N. With zero-point energies, r²SCAN+rVV10's lowest energies of reaction were 0.5 to 1.6 eV under four measured enthalpies, in silica, a sodium silicate and amorphous silicon, with one sign right. That mean error of 1.1 eV, or 530% of their size, misses both our first mark of 35% and the looser 0.3 eV that replaced it. Looking afterwards, we found each measured value between our lowest and typical ones, so these quickly made cells' most strained bonds are probably weaker than those that such measurements see. Only two of three measured orders were right, as H₂ came out harder to free from silicon than from its nitride. Two barriers met their mark of 25% on average, which says little: H₂'s release from silicon was 36% too high, and SiO₂'s typical barrier for H₂O matched a value that a model only extrapolates from the growth of cracks.", "known_errors": "In 14 such reactions of small molecules, all four functionals put the top too low against CCSD(T), by 0.16 to 0.23 eV on average (12 to 18%). So their agreement doesn't bound the error, and a rate may be 10³ to 10⁴ times too high at 25 °C, though tunnelling would raise the true one. Their energies of reaction were 0.03 to 0.05 eV off (4 to 8%). At 26 bonds in films, none of them a sulphide or selenide, our second DFT code agreed in r²SCAN+rVV10 to about 0.01 eV (1 to 2%). So did a 2×2×2 mesh, but for In₂O₃ and silicon's Si–Si, where it was 0.05 to 0.08 eV higher (3 to 13%). The search can miss the molecule's lowest pose near a bond, which leaves a barrier too low. The rest is by the learned potential. In a cell twice as wide, tops moved by 0.05 eV on average (3%) and products by 0.08 eV (13%), mostly down. The choice of random bonds leaves a typical value unsure by about 0.2 eV (11% of a top, and 27% of an energy of reaction), and a lowest value depends on these cells' few most strained bonds. The search is less sure in a film with a metal. In three of six such cases, twice the effort found a top or products 0.3 to 0.4 eV lower (about half the lowest values' mean size). It moved medians by up to 0.4 eV (45% of their mean size) for H₂O, and by up to 1.9 eV (160%) for HBr in Al₂O₃, so a large molecule's typical values in a dense film mean little.", "definitions": "The molecule H–Y splits across one of the film's bonds M–X, to give M–Y and X–H. Here M is In, X is O, and Y is the molecule's other H. At a metal, Y usually ends among several cations, of which M is only one and needn't be the nearest, so a film's different bonds can give much the same products. H₂ might instead reduce the cations, with both H on O, which wasn't searched, and may end far lower. Energies over the free gas include the strain of making room in a cell of fixed volume, which a surface would spare, and which can outweigh the bonds' own energies in a dense film or for a large molecule. The molecule reacts alone, inside the film. A second molecule, a surface, a charge or a radical can lower the barrier greatly. Other reactions, as where H goes to an atom that isn't bonded to M, weren't searched, and may be easier or end lower. These products too may lie lower once they have moved further apart. The top is the path's highest saddle, and the barrier counts from the lowest minimum found before it, which is usually the intact molecule near the bond or bound to M. Its way through the film to that minimum isn't included, and may be the slower step. The potential also proposed other forms of the molecule and of the products near the path's two ends, and the ways between those and the path weren't followed. The energy of reaction is that of the products' lowest form found. Where the film relaxed lower once the gas was taken away, energies count from that. Rates are for one bond, by harmonic transition-state theory, with no tunnelling or back reaction. Only the molecule, M, X and X's own H vibrate, none more softly than 60 cm⁻¹. A prefactor goes with the barrier as given, and so holds the zero-point term. The rate at 1 bar is the rate once there times the chance that a molecule is there, in equilibrium with an ideal gas, and free energies have each gas at 1 bar. The film needn't last at these temperatures.", "search": "The cells have 700 such bonds. The potential searched 24 at random, and 24 more whose tops or products were their cell's lowest in a quicker look at the rest. At the random ones it found a saddle at 18, no path at 2, the molecule splitting at another bond first at 2, the molecule falling apart once it was put there at 1 and products that didn't last at 1. Those counts aren't DFT's.", "summary_eV": {"the lowest top over the free gas": {"note": "Of the 6 bonds studied, the molecule falls apart with no barrier once it's put there at 1. The lowest start with no barrier lies about 0.8 eV over the free gas, in r²SCAN+rVV10."}, "the barrier at the bond with the lowest top": {"note": "Of the 6 bonds studied, the molecule falls apart with no barrier once it's put there at 1."}, "the lowest energy of reaction": {"r²SCAN+rVV10": -0.44, "r²SCAN": -0.32, "rev-vdW-DF2": -0.34, "PBE0-D3(BJ)": -0.59, "note": "H₂ might instead reduce the cations, with both H on O, which wasn't searched, and may end far lower. M and X stay bonded."}, "a typical top over the free gas": {"r²SCAN+rVV10": 1.75, "r²SCAN": 1.88, "rev-vdW-DF2": 1.77, "PBE0-D3(BJ)": 1.72, "note": "It's over 3 bonds."}, "a typical barrier": {"note": "None is given at a metal, where it would mostly measure dragging a bound molecule from another cation to a crowded bond."}, "a typical energy of reaction": {"r²SCAN+rVV10": 1.1, "r²SCAN": 1.23, "rev-vdW-DF2": 1.14, "PBE0-D3(BJ)": 1.0, "note": "It's over 3 bonds."}}, "methods_agree_on": {"the sign of the lowest energy of reaction": true, "the sign of a typical energy of reaction": true, "the order of the bonds' tops": false, "the order of their energies of reaction": true}, "bonds": [{"cell": 1, "atoms_M_and_X": [16, 81], "chosen_for": "being typical", "outcome": "The path has one saddle. The products' lowest form is 0.38 eV under the path's own end.", "over_the_free_gas_and_the_bare_film_eV": {"before the top": {"r²SCAN+rVV10": 1.39, "r²SCAN": 1.52, "rev-vdW-DF2": 1.41, "PBE0-D3(BJ)": 1.37}, "top": {"r²SCAN+rVV10": 1.77, "r²SCAN": 1.9, "rev-vdW-DF2": 1.83, "PBE0-D3(BJ)": 1.71}, "products": {"r²SCAN+rVV10": 0.87, "r²SCAN": 1.01, "rev-vdW-DF2": 0.85, "PBE0-D3(BJ)": 0.83}}, "barrier_eV": {"r²SCAN+rVV10": 0.38, "r²SCAN": 0.38, "rev-vdW-DF2": 0.42, "PBE0-D3(BJ)": 0.34}, "r²SCAN+rVV10": {"zero-point_energies_to_add_eV": {"before the top": 0.21, "top": 0.17, "products": 0.21}, "top's_imaginary_wavenumber_with_the_rest_of_the_film_held_per_cm": 249, "bare_film": {"M's_neighbours_Å": "O 2.07, O 2.08, O 2.10, O 2.24, O 2.25, O 2.38", "X's_neighbours_Å": "In 2.15, In 2.18, In 2.24, In 2.25", "angles_at_X_from_M_degrees": [97, 99, 111], "distances_Å": {"M–X": 2.24}, "Bader_charges": {"M": 1.93, "X": -1.31}, "gap_at_Γ_eV": {"r²SCAN+rVV10": 1.13, "PBE0-D3(BJ)": 2.84}}, "before the top": {"distances_Å": {"M–X": 2.27, "M–Y": 2.26, "Y–H": 0.75, "X–H": 2.53}, "Bader_charges": {"M": 1.94, "X": -1.31, "Y": 0.03, "H": -0.06}, "Y's_neighbours_Å": "H 0.75, In 2.26", "gap_at_Γ_eV": {"r²SCAN+rVV10": 1.21, "PBE0-D3(BJ)": 2.89}}, "top": {"distances_Å": {"M–X": 3.21, "M–Y": 2.06, "Y–H": 0.82, "X–H": 1.51}, "Bader_charges": {"M": 1.89, "X": -1.26, "Y": -0.18, "H": 0.17}, "gap_at_Γ_eV": {"r²SCAN+rVV10": 1.19, "PBE0-D3(BJ)": 2.75}}, "products": {"distances_Å": {"M–X": 3.3, "M–Y": 1.83, "Y–H": 3.03, "X–H": 0.99}, "Bader_charges": {"M": 1.8, "X": -1.32, "Y": -0.36, "H": 0.61}, "Y's_neighbours_Å": "In 1.83, In 1.95", "other_bonds_changed": {"made": {"In–H(Y)": 1}}, "gap_at_Γ_eV": {"r²SCAN+rVV10": 1.16, "PBE0-D3(BJ)": 2.47}}, "atoms_about_M_at_the_top_Å": "In(M) 0.00 0.00 0.00; O -0.72 -1.89 -0.33; H(Y) 1.96 -0.47 -0.41; O 1.23 -0.20 1.67; O -1.53 1.33 0.57; O 0.88 1.55 -1.16; H(H) 1.65 -0.76 -1.12; O -1.31 0.14 -2.03; In -1.22 2.20 -1.54; O(X) 1.47 -1.51 -2.42; In 2.33 -1.96 1.80; In 0.50 -3.27 -1.61; In -0.09 -0.74 -3.61; O 2.17 -3.21 -0.30; In 2.50 1.57 -2.59; O -1.08 -2.54 -2.93; O 3.89 -1.11 0.60; In 3.48 -1.78 -1.44; O 4.00 0.35 -1.63; O 1.38 0.80 -4.18; O 3.92 -2.59 -3.23", "rates": {"25 °C": {"log10_prefactor_per_s": 13.5, "log10_rate_once_there_per_s": 7.0, "log10_rate_at_1_bar_per_s": -25.1, "its_range_over_the_methods": [-27.3, -24.2], "free_energy_of_reaction_eV": 1.38}, "400 °C": {"log10_prefactor_per_s": 13.2, "log10_rate_once_there_per_s": 10.4, "log10_rate_at_1_bar_per_s": -7.5, "its_range_over_the_methods": [-8.5, -7.1], "free_energy_of_reaction_eV": 1.87}, "900 °C": {"log10_prefactor_per_s": 13.1, "log10_rate_once_there_per_s": 11.5, "log10_rate_at_1_bar_per_s": -1.5, "its_range_over_the_methods": [-2.1, -1.3], "free_energy_of_reaction_eV": 2.52}}}}, {"cell": 1, "atoms_M_and_X": [30, 92], "chosen_for": "a low top", "outcome": "Once put beside the bond, the molecule falls apart with no barrier. It was let go from a structure that the potential had relaxed with the molecule held together, which is no minimum, and which r²SCAN+rVV10 at 400 eV puts about 0.8 eV over the free gas. M and X stay bonded in the products.", "over_the_free_gas_and_the_bare_film_eV": {"products": {"r²SCAN+rVV10": -0.28, "r²SCAN": -0.15, "rev-vdW-DF2": -0.11, "PBE0-D3(BJ)": -0.4}}, "r²SCAN+rVV10": {"zero-point_energies_to_add_eV": {"products": 0.24}, "bare_film": {"M's_neighbours_Å": "O 2.07, O 2.09, O 2.11, O 2.11, O 2.23", "X's_neighbours_Å": "In 2.11, In 2.19, In 2.27, In 2.32", "angles_at_X_from_M_degrees": [105, 109, 121], "distances_Å": {"M–X": 2.11}, "Bader_charges": {"M": 1.88, "X": -1.28}, "gap_at_Γ_eV": {"r²SCAN+rVV10": 1.13, "PBE0-D3(BJ)": 2.84}}, "products": {"distances_Å": {"M–X": 2.21, "M–Y": 1.99, "Y–H": 2.1, "X–H": 0.98}, "Bader_charges": {"M": 1.88, "X": -1.27, "Y": -0.44, "H": 0.61}, "Y's_neighbours_Å": "In 1.92, In 1.99", "other_bonds_changed": {"made": {"In–H(Y)": 1}, "parted": {"In–O(X)": 1}}, "gap_at_Γ_eV": {"r²SCAN+rVV10": 1.42, "PBE0-D3(BJ)": 2.92}}, "atoms_about_M_in_the_products_Å": "In(M) 0.00 0.00 0.00; H(Y) -1.73 0.41 0.90; O 1.38 -1.41 -0.62; O -1.27 -0.15 -1.67; O 0.72 1.22 1.57; O(X) -0.56 -1.62 1.40; O 1.11 1.43 -1.38; H(H) -1.12 -1.21 2.08; O -1.63 2.67 -0.21; In -0.95 2.61 1.89; In -2.83 1.31 -1.55; In -1.75 -3.25 0.54; In -3.42 0.01 1.72; In 0.82 -2.67 2.71; O 0.45 -0.97 3.89; O -4.24 0.78 -0.09; O -2.93 1.96 2.60; O -2.70 -0.78 3.53; O -0.11 -4.33 1.59; O -2.43 -3.43 2.55; In -1.18 -1.77 4.96", "rates": {"25 °C": {"free_energy_of_reaction_eV": 0.26}, "400 °C": {"free_energy_of_reaction_eV": 0.76}, "900 °C": {"free_energy_of_reaction_eV": 1.43}}}}, {"cell": 1, "atoms_M_and_X": [31, 50], "chosen_for": "being typical", "outcome": "The path has one saddle.", "over_the_free_gas_and_the_bare_film_eV": {"before the top": {"r²SCAN+rVV10": 1.36, "r²SCAN": 1.49, "rev-vdW-DF2": 1.37, "PBE0-D3(BJ)": 1.38}, "top": {"r²SCAN+rVV10": 1.72, "r²SCAN": 1.86, "rev-vdW-DF2": 1.67, "PBE0-D3(BJ)": 1.79}, "products": {"r²SCAN+rVV10": 1.42, "r²SCAN": 1.56, "rev-vdW-DF2": 1.43, "PBE0-D3(BJ)": 1.36}}, "barrier_eV": {"r²SCAN+rVV10": 0.36, "r²SCAN": 0.37, "rev-vdW-DF2": 0.3, "PBE0-D3(BJ)": 0.41}, "r²SCAN+rVV10": {"zero-point_energies_to_add_eV": {"before the top": 0.21, "top": 0.1, "products": 0.22}, "top's_imaginary_wavenumber_with_the_rest_of_the_film_held_per_cm": 777, "bare_film": {"M's_neighbours_Å": "O 2.10, O 2.11, O 2.11, O 2.14, O 2.26", "X's_neighbours_Å": "In 2.09, In 2.11, In 2.21, In 2.40", "angles_at_X_from_M_degrees": [99, 117, 126], "distances_Å": {"M–X": 2.11}, "Bader_charges": {"M": 1.89, "X": -1.28}, "gap_at_Γ_eV": {"r²SCAN+rVV10": 1.13, "PBE0-D3(BJ)": 2.84}}, "before the top": {"distances_Å": {"M–X": 2.17, "M–Y": 2.2, "Y–H": 0.78, "X–H": 2.03}, "Bader_charges": {"M": 1.9, "X": -1.27, "Y": 0.08, "H": -0.09}, "Y's_neighbours_Å": "H 0.78, In 2.20", "other_bonds_changed": {"made": {"In–O": 1}, "parted": {"In–O": 2}}, "gap_at_Γ_eV": {"r²SCAN+rVV10": 1.24, "PBE0-D3(BJ)": 2.94}}, "top": {"distances_Å": {"M–X": 2.36, "M–Y": 2.01, "Y–H": 0.93, "X–H": 1.26}, "Bader_charges": {"M": 1.88, "X": -1.24, "Y": -0.29, "H": 0.34}, "other_bonds_changed": {"made": {"In–O": 1}, "parted": {"In–O": 1}}, "gap_at_Γ_eV": {"r²SCAN+rVV10": 1.24, "PBE0-D3(BJ)": 2.64}}, "products": {"distances_Å": {"M–X": 3.02, "M–Y": 1.77, "Y–H": 1.22, "X–H": 1.0}, "Bader_charges": {"M": 1.74, "X": -1.29, "Y": -0.34, "H": 0.56}, "Y's_neighbours_Å": "In 1.77", "other_bonds_changed": {"made": {"In–O": 1}}, "gap_at_Γ_eV": {"r²SCAN+rVV10": 1.35, "PBE0-D3(BJ)": 2.89}}, "atoms_about_M_at_the_top_Å": "In(M) 0.00 0.00 0.00; H(Y) 0.09 -1.90 0.65; O 0.98 1.28 -1.27; H(H) 0.20 -2.04 -0.26; O -1.31 1.22 1.10; O 1.42 -0.19 1.65; O -2.07 -0.80 -0.40; O(X) 0.23 -1.81 -1.50; O -1.10 -1.69 2.39; In 2.92 -1.54 0.98; O 3.01 -1.25 -1.13; In -2.06 -2.85 -0.92; In -0.27 -1.35 -3.58; O 1.91 -3.38 0.58; In 1.90 -3.03 -1.91; In 0.34 -3.71 1.93; O -1.20 -4.01 0.55; O -2.10 -2.27 -2.97; O 1.38 -2.75 -4.02", "rates": {"25 °C": {"log10_prefactor_per_s": 14.8, "log10_rate_once_there_per_s": 8.6, "log10_rate_at_1_bar_per_s": -23.1, "its_range_over_the_methods": [-25.5, -22.2], "free_energy_of_reaction_eV": 1.95}, "400 °C": {"log10_prefactor_per_s": 13.9, "log10_rate_once_there_per_s": 11.2, "log10_rate_at_1_bar_per_s": -6.5, "its_range_over_the_methods": [-7.6, -6.1], "free_energy_of_reaction_eV": 2.45}, "900 °C": {"log10_prefactor_per_s": 13.7, "log10_rate_once_there_per_s": 12.1, "log10_rate_at_1_bar_per_s": -0.9, "its_range_over_the_methods": [-1.5, -0.7], "free_energy_of_reaction_eV": 3.12}}}}, {"cell": 2, "atoms_M_and_X": [30, 51], "chosen_for": "low products", "outcome": "The path has one saddle. The products' lowest form is 0.72 eV under the path's own end. M and X stay bonded in the products.", "over_the_free_gas_and_the_bare_film_eV": {"before the top": {"r²SCAN+rVV10": 0.74, "r²SCAN": 0.87, "rev-vdW-DF2": 0.82, "PBE0-D3(BJ)": 0.72}, "top": {"r²SCAN+rVV10": 0.96, "r²SCAN": 1.11, "rev-vdW-DF2": 0.92, "PBE0-D3(BJ)": 1.07}, "products": {"r²SCAN+rVV10": -0.44, "r²SCAN": -0.32, "rev-vdW-DF2": -0.34, "PBE0-D3(BJ)": -0.59}}, "barrier_eV": {"r²SCAN+rVV10": 0.22, "r²SCAN": 0.24, "rev-vdW-DF2": 0.1, "PBE0-D3(BJ)": 0.35}, "r²SCAN+rVV10": {"zero-point_energies_to_add_eV": {"before the top": 0.17, "top": 0.06, "products": 0.19}, "top's_imaginary_wavenumber_with_the_rest_of_the_film_held_per_cm": 593, "bare_film": {"M's_neighbours_Å": "O 2.05, O 2.10, O 2.12, O 2.19, O 2.21", "X's_neighbours_Å": "In 2.05, In 2.08, In 2.10", "angles_at_X_from_M_degrees": [100, 141], "distances_Å": {"M–X": 2.05}, "Bader_charges": {"M": 1.89, "X": -1.27}, "gap_at_Γ_eV": {"r²SCAN+rVV10": 1.03, "PBE0-D3(BJ)": 2.79}}, "before the top": {"distances_Å": {"M–X": 2.08, "M–Y": 2.55, "Y–H": 0.75, "X–H": 1.97}, "Bader_charges": {"M": 1.9, "X": -1.26, "Y": -0.09, "H": 0.06}, "Y's_neighbours_Å": "H 0.75", "gap_at_Γ_eV": {"r²SCAN+rVV10": 1.16, "PBE0-D3(BJ)": 2.9}}, "top": {"distances_Å": {"M–X": 2.18, "M–Y": 2.5, "Y–H": 0.95, "X–H": 1.24}, "Bader_charges": {"M": 1.89, "X": -1.2, "Y": -0.32, "H": 0.34}, "gap_at_Γ_eV": {"r²SCAN+rVV10": 1.18, "PBE0-D3(BJ)": 2.51}}, "products": {"distances_Å": {"M–X": 2.3, "M–Y": 1.74, "Y–H": 3.31, "X–H": 1.06}, "Bader_charges": {"M": 1.76, "X": -1.33, "Y": -0.36, "H": 0.64}, "Y's_neighbours_Å": "In 1.74, In 1.98", "other_bonds_changed": {"made": {"In–O": 2, "In–H(Y)": 1}, "parted": {"In–O": 1, "In(M)–O": 1}}, "gap_at_Γ_eV": {"r²SCAN+rVV10": 1.34, "PBE0-D3(BJ)": 3.04}}, "atoms_about_M_at_the_top_Å": "In(M) 0.00 0.00 0.00; O 2.09 -0.29 -0.14; O -1.09 1.29 1.28; O -0.54 -1.32 1.62; O -0.18 1.79 -1.22; O(X) -1.29 -0.87 -1.53; H(H) -0.17 -1.32 -1.80; H(Y) 0.72 -1.65 -1.74; In -1.61 0.94 -2.65; In 2.97 -1.84 -1.54; O 2.45 -0.34 -2.91; O -0.77 -3.78 -0.82; O 1.93 -3.43 -0.38; In -2.10 -2.80 -2.22; O -0.42 0.19 -4.36; O -4.17 -0.72 -1.20; O -0.73 -2.56 -3.81; In 1.29 -1.24 -4.34; O 1.96 -3.08 -3.21; In 0.87 -4.44 -2.05", "rates": {"25 °C": {"log10_prefactor_per_s": 14.5, "log10_rate_once_there_per_s": 10.8, "log10_rate_at_1_bar_per_s": -9.7, "its_range_over_the_methods": [-12.3, -9.0], "free_energy_of_reaction_eV": 0.06}, "400 °C": {"log10_prefactor_per_s": 13.6, "log10_rate_once_there_per_s": 11.9, "log10_rate_at_1_bar_per_s": -0.6, "its_range_over_the_methods": [-1.7, -0.3], "free_energy_of_reaction_eV": 0.56}, "900 °C": {"log10_prefactor_per_s": 13.3, "log10_rate_once_there_per_s": 12.3, "log10_rate_at_1_bar_per_s": 2.6, "its_range_over_the_methods": [1.9, 2.8], "free_energy_of_reaction_eV": 1.24}}}}, {"cell": 3, "atoms_M_and_X": [18, 95], "chosen_for": "being typical", "no_result": "r²SCAN+rVV10 gave no result here. The products fell back."}, {"cell": 3, "atoms_M_and_X": [27, 76], "chosen_for": "being typical", "outcome": "The path has one saddle. With the rest of the film held, the reacting atoms have no unstable vibration at the top, so their softest stands in for it, and any rate is rougher.", "over_the_free_gas_and_the_bare_film_eV": {"before the top": {"r²SCAN+rVV10": 1.19, "r²SCAN": 1.32, "rev-vdW-DF2": 1.26, "PBE0-D3(BJ)": 1.09}, "top": {"r²SCAN+rVV10": 1.75, "r²SCAN": 1.88, "rev-vdW-DF2": 1.8, "PBE0-D3(BJ)": 1.67}, "products": {"r²SCAN+rVV10": 1.02, "r²SCAN": 1.14, "rev-vdW-DF2": 1.13, "PBE0-D3(BJ)": 0.81}}, "barrier_eV": {"r²SCAN+rVV10": 0.57, "r²SCAN": 0.56, "rev-vdW-DF2": 0.54, "PBE0-D3(BJ)": 0.58}, "r²SCAN+rVV10": {"zero-point_energies_to_add_eV": {"before the top": 0.19, "top": 0.2, "products": 0.21}, "bare_film": {"M's_neighbours_Å": "O 2.04, O 2.11, O 2.23, O 2.23, O 2.23, O 2.38", "X's_neighbours_Å": "In 2.11, In 2.15, In 2.23, In 2.30", "angles_at_X_from_M_degrees": [101, 103, 114], "distances_Å": {"M–X": 2.23}, "Bader_charges": {"M": 1.95, "X": -1.26}, "gap_at_Γ_eV": {"r²SCAN+rVV10": 1.18, "PBE0-D3(BJ)": 2.91}}, "before the top": {"distances_Å": {"M–X": 2.3, "M–Y": 2.55, "Y–H": 0.76, "X–H": 1.92}, "Bader_charges": {"M": 1.96, "X": -1.24, "Y": -0.02, "H": -0.01}, "Y's_neighbours_Å": "H 0.76", "other_bonds_changed": {"made": {"In–O": 3}, "parted": {"In–O": 4}}, "gap_at_Γ_eV": {"r²SCAN+rVV10": 1.24, "PBE0-D3(BJ)": 2.97}}, "top": {"distances_Å": {"M–X": 2.97, "M–Y": 2.26, "Y–H": 0.77, "X–H": 1.69}, "Bader_charges": {"M": 1.94, "X": -1.25, "Y": -0.08, "H": 0.07}, "gap_at_Γ_eV": {"r²SCAN+rVV10": 1.26, "PBE0-D3(BJ)": 2.9}}, "products": {"distances_Å": {"M–X": 3.5, "M–Y": 1.8, "Y–H": 1.21, "X–H": 1.01}, "Bader_charges": {"M": 1.81, "X": -1.26, "Y": -0.37, "H": 0.56}, "Y's_neighbours_Å": "In 1.80", "other_bonds_changed": {"made": {"In(M)–O": 1, "In–O": 1}, "parted": {"In–O": 2, "In(M)–O": 1}}, "gap_at_Γ_eV": {"r²SCAN+rVV10": 1.21, "PBE0-D3(BJ)": 2.65}}, "atoms_about_M_at_the_top_Å": "In(M) 0.00 0.00 0.00; O -1.70 0.86 0.69; O 0.92 -1.28 -1.33; O -0.53 -1.89 0.91; H(H) 0.35 0.82 1.99; H(Y) 0.06 0.16 2.25; O 1.10 1.46 -1.33; O -1.68 -0.26 -1.87; O 1.97 -0.79 1.51; O(X) 1.49 2.01 1.61; In -2.23 0.33 2.60; In 0.85 -2.22 2.62; In 2.32 2.70 -0.12; O -0.31 -0.69 3.86; In 0.02 3.51 1.86; In 2.87 0.69 2.71; O -1.12 1.95 3.40; O 1.06 4.46 0.26; In 0.13 1.04 4.93; O 2.12 1.52 4.48", "rates": {"25 °C": {"log10_prefactor_per_s": 12.4, "log10_rate_once_there_per_s": 2.8, "log10_rate_at_1_bar_per_s": -25.7, "its_range_over_the_methods": [-27.7, -24.3], "free_energy_of_reaction_eV": 1.53}, "400 °C": {"log10_prefactor_per_s": 12.4, "log10_rate_once_there_per_s": 8.2, "log10_rate_at_1_bar_per_s": -8.0, "its_range_over_the_methods": [-8.9, -7.4], "free_energy_of_reaction_eV": 2.02}, "900 °C": {"log10_prefactor_per_s": 12.4, "log10_rate_once_there_per_s": 10.0, "log10_rate_at_1_bar_per_s": -2.0, "its_range_over_the_methods": [-2.5, -1.6], "free_energy_of_reaction_eV": 2.68}}}}, {"cell": 3, "atoms_M_and_X": [29, 86], "chosen_for": "a low top", "outcome": "The path has one saddle. With the final settings and zero-point energies next to no barrier is left, so it has no rate.", "over_the_free_gas_and_the_bare_film_eV": {"before the top": {"r²SCAN+rVV10": 0.83, "r²SCAN": 0.93, "rev-vdW-DF2": 0.99, "PBE0-D3(BJ)": 0.59}, "top": {"r²SCAN+rVV10": 0.85, "r²SCAN": 0.95, "rev-vdW-DF2": 1.02, "PBE0-D3(BJ)": 0.59}, "products": {"r²SCAN+rVV10": 0.39, "r²SCAN": 0.51, "rev-vdW-DF2": 0.43, "PBE0-D3(BJ)": 0.28}}, "barrier_eV": {"r²SCAN+rVV10": 0.02, "r²SCAN": 0.02, "rev-vdW-DF2": 0.03, "PBE0-D3(BJ)": 0.0}, "r²SCAN+rVV10": {"zero-point_energies_to_add_eV": {"before the top": 0.18, "top": 0.15, "products": 0.17}, "top's_imaginary_wavenumber_with_the_rest_of_the_film_held_per_cm": 277, "bare_film": {"M's_neighbours_Å": "O 2.11, O 2.13, O 2.14, O 2.15, O 2.31", "X's_neighbours_Å": "In 2.12, In 2.13, In 2.17, In 2.38", "angles_at_X_from_M_degrees": [102, 112, 141], "distances_Å": {"M–X": 2.13}, "Bader_charges": {"M": 1.9, "X": -1.27}, "gap_at_Γ_eV": {"r²SCAN+rVV10": 1.18, "PBE0-D3(BJ)": 2.91}}, "before the top": {"distances_Å": {"M–X": 3.4, "M–Y": 2.87, "Y–H": 0.76, "X–H": 2.18}, "Bader_charges": {"M": 1.88, "X": -1.22, "Y": -0.08, "H": 0.07}, "Y's_neighbours_Å": "H 0.76", "other_bonds_changed": {"made": {"In–O": 2, "In(M)–O": 1}, "parted": {"In–O": 3}}, "gap_at_Γ_eV": {"r²SCAN+rVV10": 1.13, "PBE0-D3(BJ)": 2.83}}, "top": {"distances_Å": {"M–X": 3.46, "M–Y": 2.66, "Y–H": 0.76, "X–H": 1.85}, "Bader_charges": {"M": 1.88, "X": -1.22, "Y": -0.11, "H": 0.1}, "other_bonds_changed": {"made": {"In–O": 2, "In(M)–O": 1}, "parted": {"In–O": 3}}, "gap_at_Γ_eV": {"r²SCAN+rVV10": 1.1, "PBE0-D3(BJ)": 2.81}}, "products": {"distances_Å": {"M–X": 3.46, "M–Y": 1.9, "Y–H": 1.2, "X–H": 1.02}, "Bader_charges": {"M": 1.8, "X": -1.25, "Y": -0.29, "H": 0.54}, "Y's_neighbours_Å": "In 1.90", "other_bonds_changed": {"made": {"In–O": 2, "In(M)–O": 1}, "parted": {"In–O": 3}}, "gap_at_Γ_eV": {"r²SCAN+rVV10": 0.91, "PBE0-D3(BJ)": 2.03}}, "atoms_about_M_at_the_top_Å": "In(M) 0.00 0.00 0.00; O 0.82 -1.37 -1.32; O 0.18 1.47 -1.46; O -1.10 -1.22 1.32; O -0.61 1.53 1.39; O 1.85 -0.15 1.14; H(Y) -2.61 -0.48 -0.17; H(H) -2.47 -0.53 -0.92; In -2.23 0.29 2.42; O(X) -2.51 0.75 -2.26; O -2.10 -2.71 -1.26; O -3.49 1.06 0.93; In -2.46 -2.78 0.84; O -2.03 3.24 -1.35; In -1.37 2.31 -3.17; In -3.82 1.80 -1.07; O -2.01 -1.55 -3.97; O -4.43 -2.39 -0.02; In -3.60 -0.11 -3.82; In -5.18 -0.64 0.97; O -2.38 1.22 -5.00; O -5.07 1.32 -3.07", "rates": {"25 °C": {"free_energy_of_reaction_eV": 0.87}, "400 °C": {"free_energy_of_reaction_eV": 1.37}, "900 °C": {"free_energy_of_reaction_eV": 2.04}}}, "doubts": ["Some of these results are doubtful; see the notes after them."], "notes_on_the_results": {"doubts": ["With the gas taken from the path's start, the film relaxes to a form 0.21 eV over its first, so energies over the bare film may be too high by as much, and the barrier off by as much."]}}], "run_times": ["r²SCAN+rVV10 relaxation of the film alone, in VASP, 3 runs (105 atoms): 476 to 621 s each on 16 vCPUs (Intel Xeon).", "a search for the reaction's paths with the learned potential PET-MAD and D3(BJ), 3 runs (107 atoms): 6,670 to 7,192 s each on 8 vCPUs (AMD EPYC).", "r²SCAN+rVV10 search for the saddle and its two sides, in VASP, with the learned potential PET-MAD choosing the steps, 7 runs (107 atoms): 1,613 to 24,184 s each on 16 vCPUs (AMD EPYC, Intel Xeon).", "r²SCAN+rVV10 relaxation of the products, in VASP, with the learned potential PET-MAD choosing the steps, 7 runs (107 atoms): 669 to 2,986 s each on 16 vCPUs (AMD EPYC).", "single points in r²SCAN+rVV10, then rev-vdW-DF2, then r²SCAN, then PBE0-D3(BJ), in VASP, 20 runs (2 to 107 atoms): 162 to 13,665 s each on 16 vCPUs (AMD EPYC, Intel Xeon).", "r²SCAN+rVV10 vibrations of the reacting atoms, by finite differences, in VASP, 22 runs (105 to 107 atoms): 1,486 to 5,266 s each on 16 vCPUs (AMD EPYC, Intel Xeon).", "r²SCAN+rVV10 single points with no spin, opposed spins and as a triplet, in VASP, 11 runs (107 atoms): 1,540 to 5,573 s each on 16 vCPUs (AMD EPYC, Intel Xeon).", "r²SCAN+rVV10 relaxation of the film once the gas is taken out, in VASP, with the learned potential PET-MAD choosing the steps, 6 runs (105 atoms): 798 to 1,967 s each on 16 vCPUs (AMD EPYC).", "r²SCAN+rVV10 relaxation and vibrations of the free gas, in VASP (2 atoms): 198 s on 16 vCPUs (AMD EPYC)."]}